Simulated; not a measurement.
{"material": "amorphous Zr₅₁Si₂₃B₁₄Ni₁₂", "family": "amorphous metals", "design": {"base": "Zr", "second": "Si", "second_percent": 23, "third": "Ni", "third_percent": 12, "fourth": "B", "fourth_percent": 14}, "nominal_atomic_percent": {"B": 14.0, "Ni": 12.0, "Si": 23.0, "Zr": 51.0}, "method": "One cell of this glass, which learned potentials quenched from the melt and DFT then relaxed. One cell's values scatter about the glass's. So fast a quench leaves more disorder than a real glass has, and the composition may really crystallise or unmix. VASP then calculated the cells in r²SCAN at one k-point, without spin. A cell counts as relaxed if no force is over 0.15 eV/Å. For the moduli, our DFT code relaxed the atoms of this cell further, to a tolerance of 0.01 eV/Å, in r²SCAN at one k-point, at VASP's volume and with spin treated as in VASP. No atom moved by more than 0.12 Å. Our DFT code then relaxed the atoms again under each of six strains, at ±1%. A cell gives no moduli if an atom then moves by over 0.15 Å. One k-point is coarse for a metal, so a finer mesh could move the moduli either way. The moduli are Voigt's averages, an upper bound. Neighbours are counted within the mean of their solid-angle shells (but within 0.4 Å of the sum of their covalent radii for a pair of B or P with B, Si, P or Ge), and their means are over the atoms. The mean bond length averages each kind of bond's median. The formation energy is from the elements' crystals and molecules, whose runs had their own cutoff and k-meshes, with no correction.", "check_against_measurements": {"summary": "Against measurements on amorphous metals, this method's mean error, and its root-mean-square error in a change, were: density 3% high and 9% (31 cases); Young's modulus 9% low and 17% (58 cases, and 2 with no value). Over amorphous materials of all sorts, they were 1% high and 2% for 50 bond lengths, and 1% high and 13% for 53 coordination numbers. No formation energy or thermal conductivity was compared. Magnetisations were compared almost only for alloys rich in Fe, Co and Ni. The spins start parallel, so a dilute alloy can keep a moment here and really be no ferromagnet, as Co₄₅Y₅₅ did, with 0.12 T. Moduli for which DFT relaxed the atoms under strain, as here, weren't compared with measurements. In those that were, a learned potential proposed how the atoms shift, which relaxes them less fully, and so gives stiffer values. So this record's method is probably further below measured moduli, on average, than that comparison shows.", "properties": {"density": {"bar": "missed, with an error in a change of 9%, against a bar of 5.5% and 80% for predicting no change", "least_change_taken_as_resolved": "10%"}, "Young's modulus": {"bar": "unchecked", "least_change_taken_as_resolved": "22%"}}}, "atoms_in_the_cell": {"B": 14, "Ni": 12, "Si": 23, "Zr": 51}, "density_g_per_cm3": 6.013, "youngs_modulus_gpa": 119.833, "mean_coordination": 11.4, "mean_bond_length_angstrom": 2.886, "formation_energy_ev_per_atom": -0.519, "bulk_modulus_gpa": 126.456, "shear_modulus_gpa": 44.645, "failures": [], "structure_from_the_learned_potential": {"cubic_cell_side_angstrom": 11.939, "positions_angstrom": {"B": [[11.147, 4.614, 0.684], [4.765, 9.841, 5.467], [6.743, 3.522, 6.365], [9.825, 5.784, 0.182], [1.224, 8.843, 11.047], [8.23, 9.935, 1.75], [1.373, 6.944, 8.466], [2.963, 11.396, 9.36], [5.776, 4.489, 7.444], [6.55, 0.869, 2.098], [0.569, 2.036, 7.747], [6.721, 7.546, 3.683], [8.609, 6.499, 1.348], [7.804, 1.648, 1.289]], "Ni": [[5.917, 3.912, 9.902], [0.04, 8.709, 0.586], [1.634, 10.78, 2.529], [9.515, 8.919, 7.096], [5.997, 8.927, 10.661], [6.279, 11.221, 6.359], [3.695, 10.801, 4.16], [2.127, 1.579, 6.687], [3.114, 6.384, 9.449], [11.305, 10.531, 4.212], [0.51, 8.545, 7.555], [4.414, 8.598, 6.942]], "Si": [[4.15, 4.956, 4.273], [8.592, 6.803, 6.768], [9.49, 2.37, 3.725], [4.727, 7.071, 11.267], [9.661, 6.501, 10.162], [5.821, 9.758, 8.474], [11.451, 5.46, 4.678], [0.468, 8.812, 2.944], [1.312, 5.169, 1.245], [4.938, 0.779, 4.564], [1.373, 1.109, 1.676], [9.013, 2.005, 7.964], [7.976, 5.91, 3.214], [3.719, 9.606, 2.309], [4.1, 4.25, 8.608], [4.294, 9.86, 0.004], [11.196, 10.334, 6.576], [10.932, 3.429, 7.638], [9.496, 11.226, 10.797], [8.978, 10.641, 5.416], [1.049, 6.598, 6.314], [3.275, 1.785, 11.86], [11.452, 0.63, 3.227]], "Zr": [[6.205, 1.997, 8.259], [11.215, 9.375, 9.628], [2.945, 8.962, 9.34], [7.158, 11.305, 0.308], [9.227, 8.432, 0.082], [10.996, 7.974, 5.186], [2.526, 7.717, 0.918], [4.477, 7.848, 4.126], [10.393, 1.559, 0.75], [6.467, 5.74, 5.447], [8.82, 3.961, 1.533], [8.806, 0.012, 2.954], [4.339, 2.941, 6.071], [2.887, 1.832, 9.207], [1.981, 9.342, 5.477], [7.617, 1.274, 5.617], [6.517, 3.012, 3.493], [8.133, 1.9, 10.564], [8.08, 8.337, 9.173], [5.813, 2.702, 0.407], [8.927, 8.581, 3.353], [3.943, 11.52, 7.156], [8.058, 4.662, 8.344], [11.908, 3.395, 2.933], [3.117, 3.29, 2.355], [0.366, 6.453, 10.881], [6.398, 10.426, 3.595], [10.97, 6.539, 2.205], [10.844, 1.106, 5.935], [3.554, 6.174, 6.689], [7.289, 5.778, 11.254], [2.022, 0.818, 4.386], [0.887, 3.0, 11.585], [8.464, 11.315, 8.165], [11.17, 1.095, 9.55], [1.344, 4.403, 8.705], [4.233, 0.246, 1.823], [9.27, 4.265, 5.452], [1.828, 6.293, 3.735], [1.123, 3.737, 5.823], [10.274, 3.925, 10.384], [10.901, 6.143, 7.858], [5.018, 11.773, 10.291], [1.101, 11.452, 8.028], [5.424, 5.564, 1.93], [1.78, 11.253, 11.416], [3.439, 4.622, 11.319], [6.941, 8.76, 6.1], [6.407, 8.289, 1.331], [5.659, 6.76, 8.649], [10.827, 10.63, 1.301]]}}, "structure_relaxed_by_dft": {"cubic_cell_side_angstrom": 11.933, "positions_angstrom": {"B": [[11.319, 4.693, 0.63], [4.747, 9.838, 5.301], [6.756, 3.664, 6.371], [10.074, 5.82, 0.142], [0.531, 8.941, 11.351], [8.445, 9.893, 1.687], [1.482, 6.845, 8.477], [2.969, 11.328, 9.257], [5.752, 4.631, 7.354], [6.342, 0.826, 2.206], [0.599, 2.021, 7.548], [6.749, 7.608, 3.566], [8.911, 6.532, 1.314], [7.665, 1.628, 1.403]], "Ni": [[5.776, 4.255, 10.269], [0.72, 8.52, 1.299], [1.243, 10.945, 2.695], [9.244, 9.123, 7.181], [5.456, 8.672, 10.678], [6.421, 11.322, 5.592], [3.614, 10.768, 4.05], [2.317, 1.649, 6.685], [3.182, 6.349, 9.534], [11.13, 10.698, 4.498], [0.722, 8.481, 7.599], [4.427, 8.59, 6.84]], "Si": [[4.026, 4.995, 4.286], [8.516, 6.941, 6.97], [9.428, 2.408, 3.714], [5.084, 6.483, 11.273], [9.777, 6.587, 10.066], [5.707, 9.631, 8.574], [11.556, 5.492, 4.665], [0.077, 8.953, 3.376], [1.445, 5.149, 1.245], [5.144, 0.823, 4.153], [1.221, 1.088, 1.621], [8.96, 2.038, 8.103], [7.845, 5.902, 2.976], [2.591, 9.226, 2.597], [4.146, 4.265, 8.559], [4.757, 9.766, 0.569], [11.098, 10.323, 6.766], [10.951, 3.403, 7.557], [9.401, 11.127, 10.695], [8.874, 10.732, 5.525], [1.118, 6.643, 6.249], [3.165, 1.614, 11.859], [11.3, 0.637, 3.238]], "Zr": [[6.173, 2.279, 8.535], [11.183, 9.474, 9.423], [2.925, 8.964, 9.075], [7.16, 11.282, 0.36], [9.773, 8.395, 0.092], [10.834, 7.901, 5.468], [2.965, 7.644, 0.393], [4.458, 7.876, 3.937], [10.251, 1.396, 0.731], [6.481, 5.862, 5.384], [9.018, 3.928, 1.449], [8.622, 11.915, 3.112], [4.515, 2.925, 6.0], [2.945, 1.793, 9.175], [1.981, 9.392, 5.49], [7.59, 1.539, 5.72], [6.655, 3.146, 3.421], [8.113, 2.04, 10.741], [8.036, 8.581, 9.484], [5.69, 2.508, 0.362], [9.015, 8.56, 3.392], [4.305, 11.544, 7.068], [8.067, 4.722, 8.32], [11.911, 3.389, 2.94], [3.131, 3.133, 2.416], [0.46, 6.499, 10.871], [6.299, 10.152, 3.264], [11.095, 6.528, 2.246], [10.748, 1.174, 5.931], [3.595, 6.232, 6.684], [7.64, 5.63, 11.289], [1.964, 0.852, 4.4], [0.827, 2.944, 11.575], [8.01, 11.416, 8.207], [11.16, 1.063, 9.417], [1.398, 4.326, 8.661], [3.977, 11.932, 1.807], [9.286, 4.396, 5.414], [1.835, 6.606, 3.603], [1.322, 3.799, 5.753], [10.341, 3.964, 10.321], [10.997, 6.062, 7.813], [4.917, 11.524, 10.391], [1.215, 11.508, 7.839], [5.221, 5.427, 1.874], [1.615, 11.233, 11.18], [3.347, 4.395, 11.29], [6.833, 8.854, 6.084], [6.803, 8.018, 1.115], [5.712, 6.778, 8.647], [10.932, 10.637, 1.253]]}}, "run_times": ["tight r²SCAN relaxation in our DFT code, 6 runs (100 atoms): 32 to 110 s each on 16 vCPUs (AMD EPYC, Intel Xeon).", "r²SCAN relaxations in our DFT code at a strain of each sign, 16 runs (100 atoms): 58 to 291 s each on 16 vCPUs (AMD EPYC, Intel Xeon)."]}